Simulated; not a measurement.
{"formula": "Gd2(C3H2O6)3·6H2O", "space_group": "R32", "property": "band gap", "method": {"name": "HSE06, without phonons or spin–orbit coupling", "program": "dft"}, "notes": ["The least direct gap is taken within one spin.", "HSE06's band edges were sought on its k-mesh, at points where the ground state's bands lie at or near their edges, and where its own levels pointed to a narrower gap. So a place that symmetry doesn't fix is usually taken from those bands, and is only rough.", "HSE06 with spin–orbit coupling isn't set up here for magnets.", "Coordinates of k are in the reciprocal axes of the conventional cell.", "The remaining notes are on the crystal's structure and ground state.", "r²SCAN+rVV10 can choose the wrong magnetic order, or give one to a crystal that really has none."], "caution": "The crystal's structure or ground state is in some doubt; see the notes after the results.", "structure": {"cell": {"a": 9.603, "c": 20.414}, "sites": [["Gd", "6c", 0, 0, 0.2322], ["H", "18f", 0.0282, 0.835, 0.6447], ["H", "18f", 0.0707, 0.5646, 0.7907], ["H", "18f", 0.0868, 0.8424, 0.8704], ["C", "9d", 0.4648, 0, 0], ["C", "18f", 0.0221, 0.3785, 0.0604], ["O", "18f", 0.0133, 0.8317, 0.151], ["O", "18f", 0.0377, 0.2702, 0.7613], ["O", "18f", 0.058, 0.4903, 0.2641], ["O", "18f", 0.0541, 0.856, 0.3193]], "relaxed_in": "r²SCAN+rVV10", "starting_structure": "a measured one from the Crystallography Open Database"}, "values": {"band_gap_eV": 5.83, "gap_type": "indirect, but nearly direct", "valence_top_at": "zone-boundary point k = (0, 0, 1.5)", "conduction_bottom_at": "zone-boundary point k = (0, 0.5, 1)", "least_direct_gap_eV": 5.85, "least_direct_gap_at": "near k = (0.05, 0, 1.33)", "band_gap_with_spin_orbit_eV": null}, "ground_state": {"method": "r²SCAN+rVV10", "program": "dft", "energy_above_hull_meV_per_atom": 65, "band_gap_eV": 4.39, "magnetic_order": "ferromagnetic", "kind_of_order_is_decided_in_this_method": false}, "notes_on_the_results": {"notes": ["Both edges belong to the majority spin.", "The remaining notes are on the crystal's structure and ground state.", "The magnetic order is undecided, since the lowest states are too close to rank with confidence.", "The gap depends on the order: in r²SCAN+rVV10 and on the same k-points, another state, with opposed spins and no net moment, has a gap that is 0.06 eV wider."], "on_the_method": {"known_error": "In our tests on crystals other than halides to which it gave 4 to 6 eV, HSE06 missed 14 measured band gaps by 0.4 eV on average, nearly always too narrow, and 28 edges of absorption by as much, either way."}}, "run_times": {"this_property": ["HSE06 single point with band energies (53 atoms, 16 k-points, bands at 3 k-points, spin-polarised): 2.6 min on 16 vCPUs (AMD EPYC)."]}}